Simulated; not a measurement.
{"formula": "Si2ON2", "space_group": "Cmc2_1", "property": "a first look at the mean thermal expansion and, from orthorhombic up, each axis's", "method": {"name": "quasi-harmonic phonons in a learned potential, starting from the crystal as relaxed in r²SCAN", "program": "the learned potential PET-OMat", "settings": {"potential": "PET-OMat"}, "run_in": "PET-OMat", "by_quantity": ["bulk modulus: PET-OMat, Reuss's bound at 300 K, on a structure that the potential relaxed and DFT didn't", "Grüneisen parameter: PET-OMat, quasi-harmonic to first order, on a structure that the potential relaxed and DFT didn't, at 300 K", "heat capacity: PET-OMat, quasi-harmonic to first order, at constant pressure, on a structure that the potential relaxed and DFT didn't, at 300 K", "linear thermal expansion: PET-OMat, quasi-harmonic to first order, on a structure that the potential relaxed and DFT didn't, at 300 K; a mean over directions", "mean linear thermal expansion: PET-OMat, quasi-harmonic to first order, on a structure that the potential relaxed and DFT didn't; a mean over directions"], "in_general": "The potential, not DFT, relaxes the crystal, whose phonons are calculated with it pulled and pushed. Grüneisen's relation gives the expansion, at the volume of 0 K. A potential's phonons can change erratically with strain. Which axis expands most is often wrong. The potential gives the forces and stresses. Our own scripts relax the crystal and take its compliance and force constants by finite differences, phonopy interpolates those, and the scripts sum over the modes.", "caveats": ["This first-order formula was chosen here over the full quasi-harmonic one because it matched measured expansions better, and this crystal may have been among those compared."]}, "caution": "Some of these results are doubtful; see the notes after them.", "values": {"mean_linear_thermal_expansion_at_300_K_by_a_learned_potential_in_10⁻⁶/K": 1.9, "mean_linear_thermal_expansion_from_300_to_1000_K_by_a_learned_potential_in_10⁻⁶/K": 3.7, "mean_Grüneisen_parameter_at_300_K_by_a_learned_potential": 0.4, "thermal_pressure_coefficient_at_300_K_by_a_learned_potential_in_MPa/K": 0.77, "Reuss_bulk_modulus_at_300_K_by_a_learned_potential_in_GPa": "132.8 (and 131.7 at 0 K without vibrations)", "heat_capacity_at_constant_pressure_at_300_K_by_a_learned_potential_in_J/(K·mol_of_atoms)": 14.2, "thermal_expansion_along_a_at_300_K_by_a_learned_potential_in_10⁻⁶/K": -0.2, "thermal_expansion_along_b_at_300_K_by_a_learned_potential_in_10⁻⁶/K": 4.4, "thermal_expansion_along_c_at_300_K_by_a_learned_potential_in_10⁻⁶/K": 1.6}, "structure": {"cell": {"a": 8.885, "b": 5.501, "c": 4.856}, "sites": [["Si", "8b", 0.1768, 0.1506, 0], ["O", "4a", 0, 0.2108, 0.0513], ["N", "8b", 0.2183, 0.1241, 0.6552]], "relaxed_in": "r²SCAN", "starting_structure": "a measured one from the Crystallography Open Database"}, "notes_on_the_results": {"notes": ["Thermal expansion, quasi-harmonic to first order, in the learned potential PET-OMat, which learned PBE. The potential itself relaxed the crystal, to 12.15 Å³ per atom, and every value here is for that structure, which DFT didn't relax. The phonons are on a dense mesh, with the crystal pulled and pushed a little. The axes are those of its cell in Cmc2_1, with a = 8.97, b = 5.54 and c = 4.89 Å. The values along them are very unsure: the length of our pulls alone can part two equivalent directions by 10 × 10⁻⁶/K, as it did when hcp Zr was treated as orthorhombic. It leaves out electrons, spins, defects, melting and other changes of phase, and any anharmonicity beyond the modes' shift with strain.", "At 300 K the mean linear coefficient is 1.9 × 10⁻⁶/K: −0.2 along a, 4.4 along b and 1.6 along c. The mean coefficient is 0.1 at 100 K, 0.9 at 200 K, 2.8 at 400 K, 3.3 at 500 K, 4.0 at 700 K, 4.4 at 1000 K and 4.6 at 1300 K, and averages 3.7 from 300 to 1000 K. The modes and the stiffness are kept as at 0 K, so a real crystal's coefficient usually rises further when hot.", "At 300 K the coefficient is the mean Grüneisen parameter, 0.40, times the heat capacity, 1.92 J/(K cm³), over three times the bulk modulus, 132.7 GPa by Reuss's bound, all at the volume that zero-point motion gives at 0 K. The first two multiply to the thermal pressure coefficient, by which the pressure rises at fixed volume: 0.77 MPa/K.", "The lowest third of the modes, at 250 cm⁻¹ on average and with 38% of their kinetic energy on Si, have a Grüneisen parameter of 0.16, and add 0.4 × 10⁻⁶/K to the mean coefficient. For the middle third (535 cm⁻¹, 61% on Si) those are 0.53 and 0.9, and for the highest (951 cm⁻¹, 63% on N) 1.01 and 0.6.", "If the cell were held, the thermal pressure would grow by 0.38 along a, 1.11 along b and 0.69 along c, in MPa/K. The compliances that turn that into strain, at the volume of 0 K, are S₁₁ = 3.61, S₂₂ = 4.56, S₃₃ = 3.25, S₁₂ = −1.16, S₁₃ = −0.40 and S₂₃ = −0.38 per TPa.", "Zero-point motion changes the static crystal's volume by +0.82%, and warming to 300 K by a further +0.06%. That takes the bulk modulus from the static crystal's 131.7 GPa to 132.8. The heat capacity at 300 K is 14.2 J/(K·mol of atoms) at constant volume, and 14.2 at constant pressure."], "on_the_method": {"caveats": ["The phonons are on a dense mesh, with the crystal pulled and pushed a little. The axes are those of its cell in Cmc2_1, with a = 8.97, b = 5.54 and c = 4.89 Å. The values along them are very unsure: the length of our pulls alone can part two equivalent directions by 10 × 10⁻⁶/K, as it did when hcp Zr was treated as orthorhombic. It leaves out electrons, spins, defects, melting and other changes of phase, and any anharmonicity beyond the modes' shift with strain."]}}, "run_times": {"this_calculation": ["The learned potential PET-OMat, relaxation (10 atoms): 14 s on 4 vCPUs (AMD EPYC).", "The learned potential PET-OMat, relaxation, and quasi-harmonic phonons in supercells (10-atom unit cell): 3.3 min on 4 vCPUs (AMD EPYC).", "Together these used 14 vCPU-minutes."]}}